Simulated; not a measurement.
{"series": "recombinative desorption, as the reaction changes (crystal: Ge; face: (001)-2×1; cover of the other sites: none; site: facing atoms of two dimer rows; site's atoms: Ge and Sn)", "what_changes": "the reaction", "about": "These values are gathered from the members' own records, and the series may have further members that aren't given here. A pair of members is compared in the methods that have both. The methods disagree on it if two put it in opposite orders, each by more than any stated margin, and it's otherwise too close to tell if one is within that margin. Signs are counted likewise. A percentage is null where the mean size is within the margin. Agreement between methods doesn't show that they're right.", "quantities": [{"quantity": "the barrier from the lowest earlier minimum on the surface to the saddle, in eV", "methods_and_checks": ["Plane-wave PAW DFT on slabs in the DFT code, with no zero-point terms. A learned potential proposed the structures, r²SCAN+rVV10 converged them, and any other method is a single point on those. This sort of step missed our check against measurements. Against 6 measured barriers to the desorption of H₂ from Si, Ge and diamond, and of HCl and HBr from Ge, with zero-point terms added and the lowest of our mechanisms for each, r²SCAN+rVV10 was off by 0.33 eV on average (15% of their mean size), and too high in 4. On the same structures the error was 0.34 eV (15%) in HSE06-D3(BJ), 0.43 eV (19%) in rev-vdW-DF2, 0.49 eV (21%) in RPBE. Of 8 differences over 0.3 eV between those cases, r²SCAN+rVV10 had the right sign in 8, and was off by 0.63 eV (39%) on average. Most of the references rest on desorption peaks with an assumed prefactor, and are uncertain by about 15%. The largest misses, on diamond, are each for one mechanism. RPBE has no dispersion term, so can put a state that dispersion binds, as it does a large adsorbed molecule, far too high. The methods' agreement is therefore also counted without it."], "members": [{"member": "Br* + H* → HBr(g), at facing atoms of two dimer rows (Ge–Br and Sn–H)", "r²SCAN+rVV10": 0.99, "HSE06-D3(BJ)": 0.97, "rev-vdW-DF2": 0.76, "RPBE": 0.8}, {"member": "CH₃* + H* → CH₄(g), at facing atoms of two dimer rows (Ge–CH₃ and Sn–H)", "r²SCAN+rVV10": 1.8, "HSE06-D3(BJ)": 1.91, "rev-vdW-DF2": 1.58, "RPBE": 1.76}, {"member": "Cl* + H* → HCl(g), at facing atoms of two dimer rows (Ge–Cl and Sn–H)", "r²SCAN+rVV10": 1.08, "HSE06-D3(BJ)": 1.12, "rev-vdW-DF2": 0.85, "RPBE": 0.91}, {"member": "F* + H* → HF(g), at facing atoms of two dimer rows (Ge–F and Sn–H)", "r²SCAN+rVV10": 1.45, "HSE06-D3(BJ)": 1.51, "rev-vdW-DF2": 1.15, "RPBE": 1.24}, {"member": "H* + H* → H₂(g), at facing atoms of two dimer rows (Ge–H and Sn–H)", "r²SCAN+rVV10": 1.5, "HSE06-D3(BJ)": 1.59, "rev-vdW-DF2": 1.2, "RPBE": 1.27}, {"member": "I* + H* → HI(g), at facing atoms of two dimer rows (Ge–I and Sn–H)", "note": "The path rises with no saddle."}], "agreement": {"margin": 0.03, "all methods but RPBE": {"on_each_member's_sign": {"agree": 5, "disagree": 0}, "on_each_pair's_order": {"agree": 10, "disagree": 0}}, "all methods": {"on_each_member's_sign": {"agree": 5, "disagree": 0}, "on_each_pair's_order": {"agree": 9, "disagree": 0, "too_close_to_tell": 1}}, "HSE06-D3(BJ) against r²SCAN+rVV10": {"on_each_member's_sign": {"agree": 5, "disagree": 0}, "on_each_pair's_order": {"agree": 10, "disagree": 0}, "mean_difference": 0.056, "mean_absolute_difference_as_percent_of_the_mean_size": 4.7, "mean_absolute_difference_in_changes_between_members_as_percent_of_their_mean_size": 15.2}, "rev-vdW-DF2 against r²SCAN+rVV10": {"on_each_member's_sign": {"agree": 5, "disagree": 0}, "on_each_pair's_order": {"agree": 10, "disagree": 0}, "mean_difference": -0.256, "mean_absolute_difference_as_percent_of_the_mean_size": 18.8, "mean_absolute_difference_in_changes_between_members_as_percent_of_their_mean_size": 11.3}, "RPBE against r²SCAN+rVV10": {"on_each_member's_sign": {"agree": 5, "disagree": 0}, "on_each_pair's_order": {"agree": 9, "disagree": 0, "too_close_to_tell": 1}, "mean_difference": -0.168, "mean_absolute_difference_as_percent_of_the_mean_size": 12.3, "mean_absolute_difference_in_changes_between_members_as_percent_of_their_mean_size": 20.6}}}, {"quantity": "the largest rise on the whole way from the reactants to the products, any desorption included, in eV", "methods_and_checks": ["Plane-wave PAW DFT on slabs in the DFT code, with no zero-point terms. A learned potential proposed the structures, r²SCAN+rVV10 converged them, and any other method is a single point on those. This sort of step missed our check against measurements. Against 6 measured barriers to the desorption of H₂ from Si, Ge and diamond, and of HCl and HBr from Ge, with zero-point terms added and the lowest of our mechanisms for each, r²SCAN+rVV10 was off by 0.33 eV on average (15% of their mean size), and too high in 4. On the same structures the error was 0.34 eV (15%) in HSE06-D3(BJ), 0.43 eV (19%) in rev-vdW-DF2, 0.49 eV (21%) in RPBE. Of 8 differences over 0.3 eV between those cases, r²SCAN+rVV10 had the right sign in 8, and was off by 0.63 eV (39%) on average. Most of the references rest on desorption peaks with an assumed prefactor, and are uncertain by about 15%. The largest misses, on diamond, are each for one mechanism. RPBE has no dispersion term, so can put a state that dispersion binds, as it does a large adsorbed molecule, far too high. The methods' agreement is therefore also counted without it."], "members": [{"member": "Br* + H* → HBr(g), at facing atoms of two dimer rows (Ge–Br and Sn–H)", "r²SCAN+rVV10": 1.45, "HSE06-D3(BJ)": 1.42, "rev-vdW-DF2": 1.15, "RPBE": 0.8}, {"member": "CH₃* + H* → CH₄(g), at facing atoms of two dimer rows (Ge–CH₃ and Sn–H)", "r²SCAN+rVV10": 1.8, "HSE06-D3(BJ)": 1.91, "rev-vdW-DF2": 1.58, "RPBE": 1.76}, {"member": "Cl* + H* → HCl(g), at facing atoms of two dimer rows (Ge–Cl and Sn–H)", "r²SCAN+rVV10": 1.25, "HSE06-D3(BJ)": 1.18, "rev-vdW-DF2": 0.97, "RPBE": 0.91}, {"member": "F* + H* → HF(g), at facing atoms of two dimer rows (Ge–F and Sn–H)", "r²SCAN+rVV10": 1.45, "HSE06-D3(BJ)": 1.51, "rev-vdW-DF2": 1.15, "RPBE": 1.24}, {"member": "H* + H* → H₂(g), at facing atoms of two dimer rows (Ge–H and Sn–H)", "r²SCAN+rVV10": 1.5, "HSE06-D3(BJ)": 1.59, "rev-vdW-DF2": 1.2, "RPBE": 1.27}, {"member": "I* + H* → HI(g), at facing atoms of two dimer rows (Ge–I and Sn–H)", "note": "No saddle was found.", "r²SCAN+rVV10": 1.59, "HSE06-D3(BJ)": 1.64, "rev-vdW-DF2": 1.29, "RPBE": 0.85}], "agreement": {"margin": 0.03, "all methods but RPBE": {"on_each_member's_sign": {"agree": 6, "disagree": 0}, "on_each_pair's_order": {"agree": 14, "disagree": 0, "too_close_to_tell": 1}}, "all methods": {"on_each_member's_sign": {"agree": 6, "disagree": 0}, "on_each_pair's_order": {"agree": 9, "disagree": 4, "too_close_to_tell": 2}}, "HSE06-D3(BJ) against r²SCAN+rVV10": {"on_each_member's_sign": {"agree": 6, "disagree": 0}, "on_each_pair's_order": {"agree": 14, "disagree": 0, "too_close_to_tell": 1}, "mean_difference": 0.035, "mean_absolute_difference_as_percent_of_the_mean_size": 4.5, "mean_absolute_difference_in_changes_between_members_as_percent_of_their_mean_size": 39.4}, "rev-vdW-DF2 against r²SCAN+rVV10": {"on_each_member's_sign": {"agree": 6, "disagree": 0}, "on_each_pair's_order": {"agree": 14, "disagree": 0, "too_close_to_tell": 1}, "mean_difference": -0.283, "mean_absolute_difference_as_percent_of_the_mean_size": 18.8, "mean_absolute_difference_in_changes_between_members_as_percent_of_their_mean_size": 14.3}, "RPBE against r²SCAN+rVV10": {"on_each_member's_sign": {"agree": 6, "disagree": 0}, "on_each_pair's_order": {"agree": 9, "disagree": 4, "too_close_to_tell": 2}, "mean_difference": -0.368, "mean_absolute_difference_as_percent_of_the_mean_size": 24.4, "mean_absolute_difference_in_changes_between_members_as_percent_of_their_mean_size": 153.1}}}, {"quantity": "the reaction energy, in eV", "methods_and_checks": ["Plane-wave PAW DFT on slabs in the DFT code, with no zero-point terms. A learned potential proposed the structures, r²SCAN+rVV10 converged them, and any other method is a single point on those. This sort of step missed our check against measurements. Against 6 measured barriers to the desorption of H₂ from Si, Ge and diamond, and of HCl and HBr from Ge, with zero-point terms added and the lowest of our mechanisms for each, r²SCAN+rVV10 was off by 0.33 eV on average (15% of their mean size), and too high in 4. On the same structures the error was 0.34 eV (15%) in HSE06-D3(BJ), 0.43 eV (19%) in rev-vdW-DF2, 0.49 eV (21%) in RPBE. Of 8 differences over 0.3 eV between those cases, r²SCAN+rVV10 had the right sign in 8, and was off by 0.63 eV (39%) on average. Most of the references rest on desorption peaks with an assumed prefactor, and are uncertain by about 15%. The largest misses, on diamond, are each for one mechanism. RPBE has no dispersion term, so can put a state that dispersion binds, as it does a large adsorbed molecule, far too high. The methods' agreement is therefore also counted without it."], "members": [{"member": "Br* + H* → HBr(g), at facing atoms of two dimer rows (Ge–Br and Sn–H)", "r²SCAN+rVV10": 1.45, "HSE06-D3(BJ)": 1.42, "rev-vdW-DF2": 1.15, "RPBE": 0.78}, {"member": "CH₃* + H* → CH₄(g), at facing atoms of two dimer rows (Ge–CH₃ and Sn–H)", "r²SCAN+rVV10": 0.17, "HSE06-D3(BJ)": 0.11, "rev-vdW-DF2": -0.14, "RPBE": -0.46}, {"member": "Cl* + H* → HCl(g), at facing atoms of two dimer rows (Ge–Cl and Sn–H)", "r²SCAN+rVV10": 1.25, "HSE06-D3(BJ)": 1.18, "rev-vdW-DF2": 0.97, "RPBE": 0.63}, {"member": "F* + H* → HF(g), at facing atoms of two dimer rows (Ge–F and Sn–H)", "r²SCAN+rVV10": 0.93, "HSE06-D3(BJ)": 0.7, "rev-vdW-DF2": 0.62, "RPBE": 0.38}, {"member": "H* + H* → H₂(g), at facing atoms of two dimer rows (Ge–H and Sn–H)", "r²SCAN+rVV10": 0.48, "HSE06-D3(BJ)": 0.42, "rev-vdW-DF2": 0.15, "RPBE": -0.01}, {"member": "I* + H* → HI(g), at facing atoms of two dimer rows (Ge–I and Sn–H)", "r²SCAN+rVV10": 1.59, "HSE06-D3(BJ)": 1.64, "rev-vdW-DF2": 1.29, "RPBE": 0.85}], "agreement": {"margin": 0.03, "all methods but RPBE": {"on_each_member's_sign": {"agree": 5, "disagree": 1}, "on_each_pair's_order": {"agree": 15, "disagree": 0}}, "all methods": {"on_each_member's_sign": {"agree": 4, "disagree": 1, "too_close_to_tell": 1}, "on_each_pair's_order": {"agree": 15, "disagree": 0}}, "HSE06-D3(BJ) against r²SCAN+rVV10": {"on_each_member's_sign": {"agree": 6, "disagree": 0}, "on_each_pair's_order": {"agree": 15, "disagree": 0}, "mean_difference": -0.0667, "mean_absolute_difference_as_percent_of_the_mean_size": 8.5, "mean_absolute_difference_in_changes_between_members_as_percent_of_their_mean_size": 14.7}, "rev-vdW-DF2 against r²SCAN+rVV10": {"on_each_member's_sign": {"agree": 5, "disagree": 1}, "on_each_pair's_order": {"agree": 15, "disagree": 0}, "mean_difference": -0.305, "mean_absolute_difference_as_percent_of_the_mean_size": 31.2, "mean_absolute_difference_in_changes_between_members_as_percent_of_their_mean_size": 2.8}, "RPBE against r²SCAN+rVV10": {"on_each_member's_sign": {"agree": 4, "disagree": 1, "too_close_to_tell": 1}, "on_each_pair's_order": {"agree": 15, "disagree": 0}, "mean_difference": -0.617, "mean_absolute_difference_as_percent_of_the_mean_size": 63.0, "mean_absolute_difference_in_changes_between_members_as_percent_of_their_mean_size": 15.7}}}]}